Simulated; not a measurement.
{"formula": "HgMn3Cl8", "space_group": "R-3m", "property": "band gap", "method": {"name": "HSE06, without phonons or spin–orbit coupling, but for the values that name the coupling", "program": "dft", "known_error": "We have no test on such magnets, and in our tests on 44 magnetic insulators of 3d metals HSE06 missed the measured gap by 0.7 eV on average."}, "notes": ["Whether the gap is direct is judged in the zone of the magnetic cell, which is twice as large as the crystal's primitive cell and folds its bands.", "Excitations within a partly filled d shell can absorb light far below this gap.", "That is with the moments along c, and is only an estimate, since a magnet's band edges may be other states in the two methods.", "The remaining notes are on the crystal's structure and ground state.", "r²SCAN+U+rVV10 can choose the wrong magnetic order, or give one to a crystal that really has none."], "caution": "The crystal's structure or ground state is in some doubt; see the notes after the results.", "values": {"band_gap_eV": 3.26, "gap_type": "direct", "least_direct_gap_eV": 3.26, "band_gap_with_spin_orbit_eV": 3.25, "sizes_of_the_largest_moments_within_atomic_spheres_μB": {"Mn": 4.51}}, "structure": {"cell": {"a": 7.497, "c": 17.432}, "sites": [["Hg", "3a", 0, 0, 0], ["Mn", "9e", 0.5, 0, 0], ["Cl", "6c", 0, 0, 0.2538], ["Cl", "18h", 0.1595, 0.8405, 0.5855]], "relaxed_in": "r²SCAN+U+rVV10 (U = 1.7 eV on Mn)", "starting_structure": "a calculated one from the Alexandria database"}, "ground_state": {"method": "r²SCAN+U+rVV10", "program": "dft", "energy_above_hull_meV_per_atom": 15, "band_gap_eV": 2.41, "band_gap_with_spin_orbit_eV": 2.4, "magnetic_order": "antiferromagnetic", "kind_of_order_is_decided_in_this_method": false}, "notes_on_the_results": {"notes": ["The gap with spin–orbit coupling is HSE06's, less the 0.01 eV that the coupling takes from the gap in r²SCAN+U+rVV10 on this structure.", "The remaining notes are on the crystal's structure and ground state.", "The crystal's relaxation began in space group C2/m with 12 atoms in the primitive cell, and ended within 0.03 Å of the higher symmetry of space group R-3m.", "The magnetic order is undecided, since the lowest states are too close to rank with confidence.", "The gap depends on the order: in r²SCAN+U+rVV10 and on the same k-points, another state, with a net moment of 15.0 μB per formula unit, has a gap that is 0.09 eV narrower."]}, "run_times": {"this_property": ["HSE06 single point with band energies (24 atoms, 16 k-points, bands at 2 k-points, spin-polarised): 45 s on 16 vCPUs (AMD EPYC)."]}}